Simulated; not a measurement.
{"formula": "PdPtGa4", "space_group": "P4/mmm", "property": "Bader charges", "method": {"name": "r²SCAN, with Bader's analysis of the density", "program": "our DFT code", "known_error": "In our tests on over 100 crystals, our DFT code's and VASP's mean charges of an element differed by 0.01 e in the median, and by about 0.3 e at most, in perchlorates, where our DFT code's match a calculation with all the electrons."}, "notes": ["A Bader charge is not an oxidation state: in a salt it's usually smaller, and in an alloy it also counts how the atoms share the space.", "Our own script averages the atoms' charges, and gives any maximum of the density on a bond between two like atoms of a non-metal or metalloid to those atoms.", "Electrons between the atoms, as in an electride, count as an atom's unless the density has a maximum there.", "The values leave out spin–orbit coupling."], "structure": {"cell": {"a": 4.196, "c": 5.91}, "sites": [["Pd", "1a", 0, 0, 0], ["Pt", "1d", 0.5, 0.5, 0.5], ["Ga", "4i", 0, 0.5, 0.2486]], "relaxed_in": "r²SCAN", "starting_structure": "a calculated one from the Alexandria database"}, "values": {"mean_charges_e": {"Pd": -0.99, "Pt": -1.37, "Ga": 0.59}, "mean_basin_volumes_Å3": {"Pd": 20.6, "Pt": 23.8, "Ga": 14.9}}, "ground_state": {"method": "r²SCAN", "program": "our DFT code", "energy_above_hull_meV_per_atom": 13, "magnetic_order": "none"}, "run_times": {"this_property": ["Our DFT code, r²SCAN single point with Bader charges (6 atoms, 864 k-points): 15 s on 4 vCPUs (AMD EPYC)."]}}